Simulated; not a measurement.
{"formula": "LaPd3Al5", "space_group": "Cmcm", "property": "electric field gradients and quadrupole couplings", "method": {"name": "r²SCAN", "program": "our DFT code", "known_error": "In our tests on 74 crystals, 83 quadrupole couplings of various elements lay typically 10% from the measured ones, and within 25% four times in five, though small ones can be far off."}, "notes": ["The gradients are for atoms at rest. Vzz is the tensor's principal value of largest size. A coupling is the size of eQVzz/h, for the isotope's tabulated quadrupole moment Q (Stone, IAEA, INDC(NDS)-0833, 2021). A site's number counts its element's sites in the structure's order."], "caution": "Some of these results are doubtful; see the notes after them.", "structure": {"cell": {"a": 4.116, "b": 12.838, "c": 12.607}, "sites": [["La", "4c", 0, 0.1662, 0.25], ["Pd", "4c", 0, 0.8775, 0.25], ["Pd", "8f", 0, 0.39, 0.5396], ["Al", "4a", 0, 0, 0], ["Al", "8f", 0, 0.2003, 0.5626], ["Al", "8f", 0, 0.4448, 0.1494]], "relaxed_in": "r²SCAN", "starting_structure": "a calculated one from the Alexandria database"}, "values": {"sites": {"La": {"Vzz_1e21_V_per_m2": -3.26, "asymmetry": 0.49, "isotope": "139La", "quadrupole_coupling_size_MHz": 16.2, "highest_NQR_line_MHz": 3.39}, "Pd1": {"Vzz_1e21_V_per_m2": -1.19, "asymmetry": 0.68, "isotope": "105Pd", "quadrupole_coupling_size_MHz": 19.1, "highest_NQR_line_MHz": 5.32}, "Pd2": {"Vzz_1e21_V_per_m2": -1.28, "asymmetry": 0.78, "isotope": "105Pd", "quadrupole_coupling_size_MHz": 20.4, "highest_NQR_line_MHz": 5.6}, "Al1": {"Vzz_1e21_V_per_m2": 4.05, "asymmetry": 0.34, "Vzz_axis": "at 88° to its shortest bond (to Pd)", "isotope": "27Al", "quadrupole_coupling_size_MHz": 14.3, "highest_NQR_line_MHz": 4.21}, "Al2": {"Vzz_1e21_V_per_m2": -1.76, "asymmetry": 0.51, "Vzz_axis": "along b (towards a neighbouring Pd)", "isotope": "27Al", "quadrupole_coupling_size_MHz": 6.23, "highest_NQR_line_MHz": 1.79}, "Al3": {"Vzz_1e21_V_per_m2": -1.77, "asymmetry": 0.08, "Vzz_axis": "at 32° to its shortest bond (to Pd)", "isotope": "27Al", "quadrupole_coupling_size_MHz": 6.28, "highest_NQR_line_MHz": 1.88}}}, "ground_state": {"method": "r²SCAN", "program": "our DFT code", "energy_above_hull_meV_per_atom": 62, "magnetic_order": "none"}, "notes_on_the_results": {"notes": ["By Löwdin's projections, Al1's p orbital along the axis of Vzz holds 0.61 electrons, and the two across it 0.81 each on average; Al2's p orbital along the axis of Vzz holds 0.79 electrons, and the two across it 0.74 each on average; Al3's p orbital along the axis of Vzz holds 0.79 electrons, and the two across it 0.75 each on average. These counts move charge from anions to cations, so they compare only between sites with like neighbours, and to about 0.03 electron. In our tests such counts followed large changes of a gradient, but not always those of about 10%.", "The gradient at Pd1 and Pd2 is what is left of large parts that cancel. In our repeats of gradients over 0.3 × 10²¹ V/m² that passed our other checks, our DFT code's and VASP's sizes differed by over a quarter at 3 of 36 sites of Pd and 12 of 55 of Pt.", "At La, Pd1 and Pd2, a coarser mesh of k-points may change the gradient by up to a quarter, or by 0.04 × 10²¹ V/m² where it is small."]}, "run_times": {"this_property": ["Our DFT code, r²SCAN single point with electric field gradients, 2 runs (18 atoms): 13 s (288 k-points) and 25 s (576 k-points) on 16 vCPUs (AMD EPYC).", "Our DFT code, r²SCAN single point (18 atoms, 288 k-points): 18 s on 16 vCPUs (AMD EPYC).", "Together these used 15 vCPU-minutes."]}}